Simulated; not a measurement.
{"formula": "La3SbP2", "space_group": "Immm", "property": "Bader charges", "method": {"name": "r²SCAN+rVV10, with Bader's analysis of the density", "program": "our DFT code", "known_error": "In our tests on over 100 crystals, our DFT code's and VASP's mean charges of an element differed by 0.01 e in the median, and by about 0.3 e at most, in perchlorates, where our DFT code's match a calculation with all the electrons."}, "notes": ["A Bader charge is not an oxidation state: in a salt it's usually smaller, and in an alloy it also counts how the atoms share the space.", "Our own script averages the atoms' charges, and gives any maximum of the density on a bond between two like atoms of a non-metal or metalloid to those atoms.", "Electrons between the atoms, as in an electride, count as an atom's unless the density has a maximum there.", "The values leave out spin–orbit coupling."], "structure": {"cell": {"a": 4.365, "b": 6.247, "c": 13.204}, "sites": [["La", "2a", 0, 0, 0], ["La", "4i", 0, 0, 0.3205], ["Sb", "2d", 0.5, 0, 0.5], ["P", "4j", 0.5, 0, 0.1648]], "relaxed_in": "r²SCAN+rVV10", "starting_structure": "a calculated one from the Alexandria database"}, "values": {"mean_charges_e": {"La": 1.67, "Sb": -1.54, "P": -1.74}, "mean_basin_volumes_Å3": {"La": 23.1, "Sb": 41.6, "P": 34.5}}, "ground_state": {"method": "r²SCAN+rVV10", "program": "our DFT code", "energy_above_hull_meV_per_atom": 45, "magnetic_order": "none"}, "run_times": {"this_property": ["Our DFT code, r²SCAN+rVV10 single point with Bader charges (6 atoms, 480 k-points): 29 s on 4 vCPUs (Intel Xeon)."]}}